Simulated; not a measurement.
{"formula": "MgS", "space_group": "R3m", "property": "phonon spectrum", "method": {"name": "harmonic phonons by finite displacements in r²SCAN", "program": "The DFT code for the forces and phonopy 4.13 for the dynamical matrices, with our own scripts for the force constants, their interpolation and the sums", "known_error": "In our tests of r²SCAN on insulators without moments, the highest optical frequency at Γ, without any longitudinal shift, was typically 1.3% from the measured one (91 crystals) and the entropy at 298 K 1.2% (62), with nine in ten within about 6 and 4%, but one soft polar mode was 30% too low. Those tests had phonopy's usual interpolation, and not this one, which hasn't been tested against measurement. It's least sure for the softest sound waves, which it can make too stiff or too soft, and so for the displacements, above all in layers, chains or molecules."}, "notes": ["The force constants are from frozen waves at 4 distinct wavevectors, on a superlattice that is at least 8 Å across.", "The LO–TO splitting is from Born charges and ε∞ found by perturbation theory with r²SCAN.", "The optical frequencies at Γ are without the shift of the longitudinal modes.", "On a superlattice under 10 Å across the displacements may be off by 5% or more, since it has few of the long waves on which they rest.", "The sums over the modes are given whether or not the crystal survives to each temperature, and leave out anharmonicity and thermal expansion.", "An instability between the calculated wavevectors could be missed, as could a weak one to a uniform strain.", "The Debye temperature is that of a Debye spectrum with the same mean frequency, and can lie far from the usual one, which rests on the sound waves.", "Wavevectors q are in the reciprocal axes of the conventional cell.", "The remaining notes are on the crystal's structure and ground state.", "The gap in r²SCAN is typically 20 to 30% too narrow, by our tests."], "structure": {"cell": {"a": 4.022, "c": 48.572}, "sites": [["Mg", "3a", 0, 0, 0], ["Mg", "3a", 0, 0, 0.1332], ["Mg", "3a", 0, 0, 0.2663], ["Mg", "3a", 0, 0, 0.3999], ["Mg", "3a", 0, 0, 0.5331], ["S", "3a", 0, 0, 0.0505], ["S", "3a", 0, 0, 0.1837], ["S", "3a", 0, 0, 0.317], ["S", "3a", 0, 0, 0.4505], ["S", "3a", 0, 0, 0.5836]], "relaxed_in": "r²SCAN", "starting_structure": "a calculated one from the Alexandria database"}, "values": {"has_imaginary_modes": false, "highest_frequency_cm-1": 435, "optical_frequencies_at_gamma_cm-1": [57, 57, 58, 58, 87, 87, 89, 89, 136, 137, 248, 250, 324, 333, 333, 334, 334, 336, 336, 338, 338, 339, 339, 354, 356, 407, 409], "highest_longitudinal_frequency_at_gamma_cm-1": 435, "frequencies_at_zone_boundary_cm-1": {"q = (0, 0, 3/2)": [31, 31, 31, 31, 70, 70, 76, 76, 77, 77, 91, 91, 196, 199, 277, 333, 333, 333, 335, 335, 336, 336, 338, 338, 339, 339, 383, 385, 422, 423], "q = (1/2, 0, 1/2)": [86, 100, 108, 108, 116, 119, 129, 129, 147, 161, 245, 260, 276, 280, 287, 325, 328, 328, 329, 330, 331, 333, 333, 334, 335, 338, 342, 349, 355, 356], "q = (0, 1/2, 1)": [93, 94, 101, 116, 119, 121, 121, 132, 142, 164, 245, 260, 277, 281, 286, 325, 327, 328, 330, 330, 331, 333, 333, 334, 335, 336, 345, 351, 354, 355]}, "dispersion_cm-1": {"(ζ, 0, 0)": {"ζ = 0": [0, 0, 0, 57, 57, 58, 58, 87, 87, 89, 89, 136, 137, 248, 250, 324, 333, 333, 335, 335, 336, 336, 338, 338, 339, 354, 356, 407, 409, 435], "ζ = 3/4*": [66, 72, 75, 80, 97, 109, 116, 121, 142, 161, 172, 180, 209, 226, 260, 320, 326, 327, 331, 333, 334, 335, 336, 336, 338, 341, 362, 377, 402, 405], "ζ = 3/2": [93, 94, 101, 116, 119, 121, 121, 132, 142, 164, 245, 260, 277, 281, 286, 325, 327, 328, 330, 330, 331, 333, 333, 334, 335, 336, 345, 351, 354, 355]}, "(ζ, ζ, 0)": {"ζ = 0": [0, 0, 0, 57, 57, 58, 58, 87, 87, 89, 89, 136, 137, 248, 250, 324, 333, 333, 335, 335, 336, 336, 338, 338, 339, 354, 356, 407, 409, 435], "ζ = 1/3*": [94, 104, 117, 130, 140, 161, 173, 186, 198, 205, 244, 252, 259, 266, 270, 312, 314, 314, 315, 315, 329, 332, 332, 332, 333, 343, 345, 348, 352, 355], "ζ = 1/2": [93, 94, 101, 116, 119, 121, 121, 132, 142, 164, 245, 260, 277, 281, 286, 325, 327, 328, 330, 330, 331, 333, 333, 334, 335, 336, 345, 351, 354, 355]}, "(0, 0, ζ)": {"ζ = 0": [0, 0, 0, 57, 57, 58, 58, 87, 87, 89, 89, 136, 137, 248, 250, 333, 333, 335, 335, 336, 336, 338, 338, 339, 339, 353, 356, 407, 409, 428], "ζ = 3/4*": [16, 16, 35, 45, 45, 68, 68, 83, 83, 91, 91, 104, 168, 225, 269, 333, 333, 335, 335, 336, 336, 338, 338, 339, 339, 340, 370, 397, 416, 427], "ζ = 3/2": [31, 31, 31, 31, 70, 70, 76, 76, 77, 77, 91, 91, 196, 199, 277, 333, 333, 333, 335, 335, 336, 336, 338, 338, 339, 339, 383, 385, 422, 423]}}, "density_of_states": {"bin_width_cm-1": 25, "percent_of_modes": [0, 1, 2, 8, 10, 8, 6, 3, 2, 4, 6, 1, 6, 33, 6, 3, 2, 0]}, "mean_frequency_cm-1": 249, "mean_frequency_by_element_cm-1": {"Mg": 261, "S": 237}, "debye_temperature_of_the_mean_frequency_K": 477, "widest_gap_cm-1": 16, "branch_groups": [{"branches": 15, "range_cm-1": [0, 287], "kinetic_energy_percent": {"S": 59, "Mg": 41}}, {"branches": 15, "range_cm-1": [303, 435], "kinetic_energy_percent": {"Mg": 59, "S": 41}}], "zero_point_energy_meV_per_atom": 46.3, "vibrational_free_energy_meV_per_atom": {"50 K": 46, "100 K": 44, "200 K": 32, "298 K": 10, "600 K": -96, "1000 K": -296}, "vibrational_entropy_J_per_K_mol_atoms": {"50 K": 1.8, "100 K": 6.6, "200 K": 16.9, "298 K": 25.1, "600 K": 41.3, "1000 K": 53.8}, "isochoric_heat_capacity_J_per_K_mol_atoms": {"50 K": 4.0, "100 K": 10.6, "200 K": 18.8, "298 K": 21.8, "600 K": 24.1, "1000 K": 24.6}, "isochoric_specific_heat_at_298_K_J_per_g_K": 0.774, "mean_on_site_force_constant_N_per_m": {"Mg": 113, "S": 126}, "rms_displacement_along_one_axis_at_298_K_Å": {"Mg": 0.112, "S": 0.105}, "rms_displacement_along_one_axis_at_0_K_Å": {"Mg": 0.06, "S": 0.054}, "rms_displacement_by_axis_at_298_K_Å": {"Mg": {"c": 0.115, "perpendicular to c": 0.11}, "S": {"c": 0.107, "perpendicular to c": 0.105}}}, "measured": ["Measured on MgS (Fm-3m): heat capacity 45.6 J/(mol K), or 22.8 J/(K·mol of atoms) (298.15 K, evaluated compilation).", "Measured on MgS (Fm-3m): heat capacity 45.6 J/(mol K), or 22.8 J/(K·mol of atoms) (298 K).", "Measured on MgS (Fm-3m): heat capacity 45.6 J/(mol K) (298.15 K, evaluated compilation).", "Measured on MgS (Fm-3m): highest zone-centre phonon 240 cm⁻¹ (infrared spectroscopy).", "Measured on MgS (cubic, Fm-3m): standard entropy 50.3 J/(mol K) (298 K).", "Measured on MgS (niningerite, Fm-3m): standard entropy 50.3 J/(mol K) (298.15 K).", "Measured on MgS (Fm-3m): standard entropy 50.33 J/(mol K), or 25.16 J/(K·mol of atoms) (298.15 K).", "Measured on MgS (NaCl type, Fm-3m): zone-centre LO phonon 430 cm⁻¹."], "ground_state": {"method": "r²SCAN", "program": "dft", "energy_above_hull_meV_per_atom": 24, "magnetic_order": "none"}, "notes_on_the_results": {"notes": ["For the interpolation, each force constant, apart from the dipoles' part, which is summed by Ewald's method, is shared among its pair's periodic images, with weights that fall as the seventh power of their distance, and the shares are then adjusted to meet Born and Huang's conditions of rotational invariance and zero stress. That leaves the modes at the superlattice's own wavevectors as they were calculated.", "The zone's boundary is listed only where a wave doubles the cell. The softest mode there has 57% of its kinetic energy on S and 43% on Mg, and moves the atoms mostly perpendicular to c.", "The dispersion's lines are in the reciprocal axes of the conventional cell, and run from Γ up to the wave that doubles the primitive cell. A point with * is interpolated, which is least sure for the lowest branches, and can make a real mode imaginary, or an imaginary one real. At ζ = 0 the longitudinal modes have their shift for that direction. On a superlattice under 10 Å across, a low mode with * can be off by half or more, as one was in our test of HfVGe.", "The remaining notes are on the crystal's structure and ground state.", "The crystal lies 24 meV per atom above another structure of this formula, a measured one (COD 9008672) in space group Fm-3m."]}, "run_times": {"this_property": ["r²SCAN single point, 21 runs (10 atoms, 128 k-points): 14 to 29 s each on 4 vCPUs (AMD EPYC), summing to 8.5 min.", "r²SCAN single point, 50 runs (20 atoms, 64 k-points): 8 to 15 s each on 16 vCPUs, summing to 10 min.", "r²SCAN DFPT permittivity and Born charges with their ground state (10 atoms, 49 k-points, further k-points of its own for the field's response): 17 s on 16 vCPUs (AMD EPYC).", "phonopy, phonon spectrum and thermal properties from given force constants (10 atoms): 3 s on 4 vCPUs (AMD EPYC).", "phonopy, phonon spectrum and thermal properties from given force constants (10 atoms): 15 s on 1 vCPU (Intel Xeon).", "phonopy, phonon density of states from given force constants (10 atoms): 5 s on 1 vCPU (Intel Xeon).", "phonopy, phonon dispersion from given force constants (10 atoms): 1 s on 1 vCPU (Intel Xeon).", "Together these used 3.4 vCPU-hours."]}}